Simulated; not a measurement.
{"formula": "ThCo2As2", "space_group": "P4/nmm", "property": "Bader charges", "method": {"name": "r²SCAN, with Bader's analysis of the density", "program": "our DFT code", "known_error": "In our tests on over 100 crystals, our DFT code's and VASP's mean charges of an element differed by 0.01 e in the median, and by about 0.3 e at most, in perchlorates, where our DFT code's match a calculation with all the electrons."}, "notes": ["Sites are numbered by element in the order of the structure's list, and are given only where an element's atoms differ by 0.05 e or more.", "A Bader charge is not an oxidation state: in a salt it's usually smaller, and in an alloy it also counts how the atoms share the space.", "Our own script averages the atoms' charges, and gives any maximum of the density on a bond between two like atoms of a non-metal or metalloid to those atoms.", "Electrons between the atoms, as in an electride, count as an atom's unless the density has a maximum there.", "The values leave out spin–orbit coupling.", "The remaining notes are on the crystal's structure and ground state.", "r²SCAN puts the magnetic metals Cr, Fe and Co too low in energy beside many of their compounds, so one that has been made can seem unstable, most of all where that element is among its competing phases.", "r²SCAN can give a metal moments that are too large, or that the real one lacks, and can choose the wrong order."], "caution": "The crystal's structure or ground state is in some doubt; see the notes after the results.", "values": {"mean_charges_e": {"Th": 1.82, "Co": -0.19, "As": -0.71}, "charges_of_unlike_sites_e": {"As1": -0.55, "As2": -0.88}, "mean_basin_volumes_Å3": {"Th": 20.6, "Co": 12.6, "As": 17.7}}, "structure": {"origin_choice": 2, "cell": {"a": 4.19, "c": 9.242}, "sites": [["Th", "2c", 0.25, 0.25, 0.2444], ["Co", "2a", 0.75, 0.25, 0], ["Co", "2c", 0.25, 0.25, 0.6113], ["As", "2b", 0.75, 0.25, 0.5], ["As", "2c", 0.25, 0.25, 0.8683]], "relaxed_in": "r²SCAN", "starting_structure": "a calculated one from the Materials Project"}, "ground_state": {"method": "r²SCAN", "program": "our DFT code", "energy_above_hull_meV_per_atom": 9, "magnetic_order": "antiferromagnetic", "kind_of_order_is_decided_in_this_method": false}, "notes_on_the_results": {"notes": ["The remaining notes are on the crystal's structure and ground state.", "Learned potentials relaxed some other structures of this formula and put them higher, and DFT didn't calculate them, so one may still be lower.", "The magnetic order is undecided, since the lowest states are too close to rank with confidence."]}, "run_times": {"this_property": ["Our DFT code, r²SCAN single point with Bader charges (20 atoms, 288 k-points, spin-polarised): 1.9 min on 16 vCPUs (AMD EPYC)."]}}